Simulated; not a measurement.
{"formula": "Na2CdGeS4", "space_group": "I-4", "property": "effective masses", "method": {"name": "r²SCAN+rVV10 without spin–orbit coupling or phonons, as the bare bands' conductivity masses, averaged over each edge's carriers at 300 K", "program": "The DFT code and BoltzTraP2 26.3.1", "known_error": "In our tests against HSE06 with spin–orbit coupling, r²SCAN's mean masses were 8% off for the electrons of 12 semiconductors and 13% off for the holes of nine, which were mostly too light."}, "notes": ["A carrier's mass is the harmonic mean over directions.", "The distance to the next band is the least at one k-point, among the states within 0.1 eV of the edge.", "The remaining notes are on the crystal's structure and ground state.", "The gap in r²SCAN+rVV10 is typically 20 to 30% too narrow, by our tests."], "values": {"electron_mass_mₑ": 0.33, "electron_masses_by_direction_mₑ": {"in the ab plane": 0.33, "along c": 0.34}, "electron_density_of_states_mass_mₑ": 0.32, "effective_density_of_conduction_states_at_300_K_per_cm3": 4.5e+18, "conduction_bottom_at": "Γ", "distance_to_the_next_conduction_band_eV": 1.39, "hole_mass_mₑ": 1.3, "hole_masses_by_direction_mₑ": {"in the ab plane": 1.6, "along c": 0.91}, "hole_density_of_states_mass_mₑ": 1.3, "effective_density_of_valence_states_at_300_K_per_cm3": 3.9e+19, "valence_top_at": "Γ", "distance_to_the_next_valence_band_eV": 0.33}, "structure": {"cell": {"a": 6.464, "c": 9.26}, "sites": [["Na", "2a", 0, 0, 0], ["Na", "2c", 0, 0.5, 0.25], ["Cd", "2b", 0, 0, 0.5], ["Ge", "2d", 0, 0.5, 0.75], ["S", "8g", 0.1983, 0.2817, 0.6277]], "relaxed_in": "r²SCAN+rVV10", "starting_structure": "a calculated one, made by putting other elements into a structure from the Materials Project or the Crystallography Open Database and relaxing it with the learned potential PET-OMat"}, "ground_state": {"method": "r²SCAN+rVV10", "program": "dft", "energy_above_hull_meV_per_atom": 20, "magnetic_order": "none"}, "notes_on_the_results": {"notes": ["The remaining notes are on the crystal's structure and ground state.", "The crystal's relaxation began in space group C2 with 8 atoms in the primitive cell, and ended within 0.03 Å of the higher symmetry of space group I-4."]}, "run_times": {"this_property": ["r²SCAN+rVV10 single point with band energies, 5 runs (8 atoms, 48 k-points): from 5 s (bands at 91 k-points) to 14 s (bands at 320 k-points) on 16 vCPUs, summing to 54 s.", "BoltzTraP2, band interpolation and Boltzmann transport (8 atoms, 4 bands, 615 irreducible k-points): 7 s on 4 vCPUs (Intel Xeon).", "Together these used 15 vCPU-minutes."]}}